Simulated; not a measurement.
{"formula": "Ba2ZnZrS5", "space_group": "Cmc2_1", "property": "Seebeck coefficient against doping and temperature", "of": {"carriers": "holes"}, "method": {"name": "Boltzmann equation at a constant relaxation time, on HSE06's bands with spin–orbit coupling, as our own script fitted them to its levels and r²SCAN's", "program": "The DFT code and BoltzTraP2 26.3.1", "known_error": "In our only tests with gaps over 1 eV in r²SCAN, on three oxides and TiCoSb, whose gaps reach 2.2 eV, it fell short of all 14 measured coefficients, typically by a third. Our checks add no k-points between the lines that a note describes, so a value can occasionally be off by several times what they show, above all where many bands cross near an edge, as in a supercell."}, "notes": ["Each mass is that of one parabolic band with as many holes and the same conductivity or Seebeck coefficient.", "The values without an axis are for grains of all orientations side by side.", "While one sign of carrier conducts, the coefficient depends on how the relaxation time changes with energy, and not on its length. The second set of values has scattering in proportion to the density of states, which in doped crystals missed measurements by more, nearly always falling short, and sometimes had the wrong sign.", "The highest power factor is sought among the dopings of 10¹⁷ to 10²¹ per cm³ that give the coefficient the carriers' own sign, and leave the Fermi level within 0.5 eV of the gap.", "Doping only moves the Fermi level in the static crystal's bands, which is crude at 10²¹ per cm³. Phonon drag and polarons are left out, and whether the crystal can be so doped or so heated isn't calculated.", "The remaining notes are on the crystal's structure and ground state.", "The gap in r²SCAN+rVV10 is typically 20 to 30% too narrow, by our tests."], "structure": {"cell": {"a": 3.963, "b": 17.829, "c": 12.6}, "sites": [["Ba", "4a", 0, 0.1123, 0], ["Ba", "4a", 0, 0.1271, 0.3777], ["Zn", "4a", 0, 0.4436, 0.2421], ["Zr", "4a", 0, 0.2084, 0.6739], ["S", "4a", 0, 0.0606, 0.6435], ["S", "4a", 0, 0.2885, 0.0398], ["S", "4a", 0, 0.307, 0.3119], ["S", "4a", 0, 0.3465, 0.6854], ["S", "4a", 0, 0.4991, 0.4026]], "relaxed_in": "r²SCAN+rVV10", "starting_structure": "a calculated one from the Alexandria database"}, "values": {"net_doping_per_cm3": [1e+18, 1e+19, 1e+20, 1e+21], "seebeck_coefficient_microvolt_per_K": {"300 K": [573, 376, 192, 61], "600 K": [677, 479, 285, 119], "900 K": [737, 539, 342, 162]}, "seebeck_coefficient_with_scattering_by_density_of_states_microvolt_per_K": {"300 K": [487, 293, 124, 6], "600 K": [597, 400, 208, 55], "900 K": [662, 464, 269, 99]}, "seebeck_coefficient_by_axis_microvolt_per_K": {"a": {"300 K": [575, 380, 201, 84], "600 K": [700, 502, 309, 146], "900 K": [765, 567, 371, 189]}, "b": {"300 K": [571, 374, 187, 53], "600 K": [662, 464, 269, 93], "900 K": [710, 511, 314, 126]}, "c": {"300 K": [572, 375, 188, null], "600 K": [662, 464, 268, null], "900 K": [null, null, null, null]}}, "conductivity_over_relaxation_time_1e18_per_ohm_m_s": {"300 K": [0.019, 0.19, 1.8, 12], "600 K": [0.014, 0.14, 1.4, 10], "900 K": [0.011, 0.11, 1.1, 9.1]}, "conductivity_over_relaxation_time_by_axis_1e18_per_ohm_m_s": {"a": {"300 K": [0.021, 0.21, 2.0, 16], "600 K": [0.017, 0.17, 1.7, 15], "900 K": [0.015, 0.15, 1.5, 14]}, "b": {"300 K": [0.015, 0.15, 1.5, 9.0], "600 K": [0.011, 0.11, 1.0, 7.1], "900 K": [0.0075, 0.075, 0.73, 5.5]}, "c": {"300 K": [0.022, 0.22, 2.1, null], "600 K": [0.015, 0.15, 1.4, null], "900 K": [null, null, null, null]}}, "undoped_seebeck_coefficient_microvolt_per_K": {"900 K": -626}, "undoped_seebeck_coefficient_with_scattering_by_density_of_states_microvolt_per_K": {"900 K": -953}, "undoped_seebeck_coefficient_by_axis_microvolt_per_K": {"a": {"900 K": -808}, "b": {"900 K": 786}, "c": {"900 K": -432}}, "undoped_conductivity_over_relaxation_time_1e18_per_ohm_m_s": {"900 K": 0.00013}, "undoped_conductivity_over_relaxation_time_by_axis_1e18_per_ohm_m_s": {"a": {"900 K": 0.00028}, "b": {"900 K": 2.4e-05}, "c": {"900 K": 9.3e-05}}, "undoped_carriers_of_each_sign_per_cm3": {"900 K": 2500000000000000.0}, "fermi_level_below_the_valence_band_top_eV": {"300 K": [-0.1, -0.04, 0.03, 0.15], "600 K": [-0.28, -0.16, -0.03, 0.13], "900 K": [-0.48, -0.3, -0.12, 0.09]}, "conductivity_mass_in_electron_masses": {"300 K": [1.4, 1.5, 1.5, 2.3], "600 K": [2.0, 2.0, 2.0, 2.7], "900 K": [2.5, 2.5, 2.6, 3.1]}, "seebeck_mass_in_electron_masses": {"300 K": [1.9, 1.9, 1.9, 2.1], "600 K": [2.1, 2.1, 2.1, 2.2], "900 K": [2.2, 2.2, 2.2, 2.3]}, "highest_power_factor_over_relaxation_time_1e10_W_per_m_K2_s": {"300 K": 7.3, "600 K": 16, "900 K": 24}, "doping_at_that_power_factor_per_cm3": {"300 K": 2e+20, "600 K": 5e+20, "900 K": 9e+20}, "seebeck_coefficient_at_that_power_factor_microvolt_per_K": {"300 K": 145, "600 K": 160, "900 K": 167}, "gap_of_these_bands_eV": 1.78}, "ground_state": {"method": "r²SCAN+rVV10", "program": "dft", "energy_above_hull_meV_per_atom": 24, "magnetic_order": "none"}, "notes_on_the_results": {"notes": ["The bands are r²SCAN's, corrected by a fit to HSE06's own levels at 36 k-points. Near the edges the fit misses a point that is left out of it by about 5 meV, on average.", "The bands have a gap of 1.78 eV, against a gap of 1.23 eV in r²SCAN with spin–orbit coupling.", "The sums count the calculated bands' states within 1.2 eV of the band edges, with BoltzTraP2's limit on the Fermi function's argument (fd._FD_XMAX) set to 60. For the second set, our script finds the mean squared velocity at each energy in bins of 0.005 meV, on up to eight randomly shifted k-meshes.", "BoltzTraP2 interpolated the bands from 252 k-points that symmetry leaves distinct, and misses further points near the edges by about 2 meV. The crystal's lattice planes lie up to 12.6 Å apart, so each k-point near a band edge was put on a line of 12 across the zone, at right angles to those planes. As a check, the sums were repeated with lines of half as many, and with a Fourier series that is smoother from one line to the next, each time with other random shifts. That changes the given tables of Seebeck coefficients and conductivities by 5% or less, with a coefficient's size taken as at least 86 μV/K and at most 500. Any that it changes by over 5%, or doesn't give, is null, as is an axis's coefficient wherever its conductivity is. So is any mass or power factor that rests on one, or itself changes by over 10%, or whose best doping isn't settled.", "The undoped values hang on the gap, and the coefficient above all on the assumption that electrons and holes have the same relaxation time. At 900 K they hold only for a perfect crystal, since a real one's defects can outnumber so few carriers. At 300 and 600 K so few carriers cross the gap that they aren't given."]}, "run_times": {"this_property": ["r²SCAN single point (18 atoms, 24 k-points): 19 s on 4 vCPUs (AMD EPYC).", "r²SCAN single point (18 atoms, 120 k-points): 14 s on 16 vCPUs (AMD EPYC).", "r²SCAN single point with band energies (18 atoms, 24 k-points, bands at 48 k-points): 18 s on 16 vCPUs (AMD EPYC).", "r²SCAN single point with band energies (18 atoms, 24 k-points, bands at 8 k-points): 20 s on 4 vCPUs (AMD EPYC).", "r²SCAN+SOC single point with band energies, 5 runs (18 atoms, 24 k-points): from 29 s (bands at 9 k-points) to 2.6 min (bands at 62 k-points) on 16 vCPUs (Intel Xeon), summing to 7.4 min.", "Gaussian-process model of a hybrid's correction to the bands, 3 runs: 1 to 2 s each on 4 vCPUs (AMD EPYC), summing to 5 s.", "HSE06+SOC single point with band energies, 2 runs (18 atoms, 10 k-points, light settings): 4.5 min (bands at 12 k-points) and 6.8 min (bands at 18 k-points) on 32 vCPUs (Intel Xeon).", "r²SCAN+SOC single point with band energies, 2 runs (18 atoms, 24 k-points): 2.7 min (bands at 66 k-points) and 3.9 min (bands at 67 k-points) on 16 vCPUs (Intel Xeon).", "BoltzTraP2, band interpolation and Boltzmann transport, 3 runs (18 atoms, 28 bands): from 15 s to 23 s (both of those: 252 irreducible k-points) on 4 vCPUs (AMD EPYC), summing to 54 s.", "Together these used 10 vCPU-hours."]}}